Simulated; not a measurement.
{"formula": "C10H8Cl2O3", "space_group": "Cc", "property": "Bader charges", "method": {"name": "r²SCAN+rVV10, with Bader's analysis of the density", "program": "our DFT code", "known_error": "In our tests on over 100 crystals, our DFT code's and VASP's mean charges of an element differed by 0.01 e in the median, and by about 0.3 e at most, in perchlorates, where our DFT code's match a calculation with all the electrons."}, "notes": ["Sites are numbered by element in the order of the structure's list, and are given only where an element's atoms differ by 0.05 e or more.", "A Bader charge is not an oxidation state: in a salt it's usually smaller, and in an alloy it also counts how the atoms share the space.", "Our own script averages the atoms' charges, and gives any maximum of the density on a bond between two like atoms of a non-metal or metalloid to those atoms.", "The remaining notes are on the crystal's structure and ground state.", "In a crystal of molecules, the gap in r²SCAN+rVV10 was typically 35 to 45% narrower than by G₀W₀ in our tests."], "structure": {"cell": {"a": 15.704, "b": 3.646, "c": 17.952, "beta": 108.72}, "sites": [["C", "4a", 0, 0.0231, 0], ["C", "4a", 0.0381, 0.0786, 0.9413], ["C", "4a", 0.0521, 0.0928, 0.0773], ["C", "4a", 0.1272, 0.1954, 0.9576], ["C", "4a", 0.1399, 0.2165, 0.0963], ["C", "4a", 0.1613, 0.2441, 0.891], ["C", "4a", 0.1768, 0.2649, 0.0364], ["C", "4a", 0.2446, 0.138, 0.8907], ["C", "4a", 0.2697, 0.1976, 0.8217], ["C", "4a", 0.3798, 0.1415, 0.7597], ["H", "4a", -0.0013, 0.025, 0.8808], ["H", "4a", 0.1317, 0.4056, 0.7868], ["H", "4a", 0.1787, 0.2801, 0.1564], ["H", "4a", 0.2907, 0.0032, 0.941], ["H", "4a", 0.3342, -0.006, 0.2082], ["H", "4a", 0.3795, 0.4342, 0.7478], ["H", "4a", 0.4475, 0.0315, 0.7746], ["H", "4a", 0.4315, 0.4263, 0.986], ["O", "4a", 0.1014, 0.3924, 0.8282], ["O", "4a", 0.2212, 0.3486, 0.761], ["O", "4a", 0.3523, 0.0771, 0.8278], ["Cl", "4a", 0.0078, 0.0263, 0.153], ["Cl", "4a", 0.286, 0.4311, 0.0646]], "relaxed_in": "r²SCAN+rVV10", "starting_structure": "a measured one from the Crystallography Open Database"}, "values": {"mean_charges_e": {"C": 0.28, "H": 0.16, "O": -1.2, "Cl": -0.23}, "charges_of_unlike_sites_e": {"C1": 0.03, "C2": 0.0, "C3": 0.05, "C4": 0.03, "C5": 0.07, "C6": 0.61, "C7": 0.06, "C8": 0.03, "C9": 1.53, "C10": 0.41, "H1": 0.09, "H2": 0.65, "H3": 0.14, "H4": 0.09, "H5": 0.06, "H6": 0.05, "H7": 0.08, "H8": 0.09, "O1": -1.2, "O2": -1.24, "O3": -1.15}, "mean_basin_volumes_Å3": {"C": 9.3, "H": 5.5, "O": 15.9, "Cl": 28.7}}, "ground_state": {"method": "r²SCAN+rVV10", "program": "our DFT code", "energy_above_hull_meV_per_atom": 261, "magnetic_order": "none"}, "notes_on_the_results": {"notes": ["The remaining notes are on the crystal's structure and ground state.", "Its volume ends 7% smaller than in the measured structure from which it began. The calculation leaves out thermal and zero-point expansion."]}, "run_times": {"this_property": ["Our DFT code, r²SCAN+rVV10 single point with Bader charges (46 atoms, 80 k-points): 27 s on 16 vCPUs (AMD EPYC)."]}}